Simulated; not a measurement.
{"formula": "Sr2Pd2Cu15", "space_group": "R-3m", "property": "orbital make-up of the electronic states", "method": {"name": "r²SCAN, with Löwdin's projections of the states", "program": "our DFT code", "known_error": "In our tests on 61 crystals, our DFT code and VASP agreed within 0.05 eV on a centre and 1 point on a share nine times in ten, but another choice of orbitals often changes a share by 10 to 60% of itself, and typically moves a centre by 0.1 eV, or by 0.3 for an early metal's d and 0.7 for a metal's p."}, "notes": ["Our DFT code projects the states on free atoms' orbitals, made orthogonal by Löwdin's method, and our own script averages over energy, so counts and shares are approximate.", "A shell's centre is the mean energy of the middle 80% of its filled states, over all its element's atoms, and its marks are the means around their 10% and 90% points. Its count includes its share of the bonds, so a formally empty shell has one too.", "Energies are from the Fermi level, and states are counted down to −12 eV. A shell may have gaps between its marks, so its centre is a mean and needn't be a level. Weight in a distant band can pull a mark far out, and the centre too.", "Densities of states are of both spins, and are converged to about 5%, except beside narrow peaks and in dips. Those at the Fermi level are averaged over about 0.1 eV, so beside a steep edge they take in its tail.", "The empty d shell of Sr is projected on for the shares, and not for the counts.", "The d shell of Sr is wide enough to take in part of the neighbours' states, so its weight at the Fermi level can be too high."], "caution": "Some of these results are doubtful; see the notes after them.", "structure": {"cell": {"a": 8.713, "c": 12.443}, "sites": [["Sr", "6c", 0, 0, 0.3429], ["Pd", "6c", 0, 0, 0.1042], ["Cu", "9d", 0.5, 0, 0.5], ["Cu", "18f", 0.2888, 0, 0], ["Cu", "18h", 0.1648, 0.8352, 0.1778]], "relaxed_in": "r²SCAN", "starting_structure": "a calculated one from the Alexandria database"}, "values": {"filled_shells": {"Pd 4d": {"electrons_per_atom": 9.6, "centre_eV": -2.91, "lower_mark_eV": -5.0, "upper_mark_eV": -1.2}, "Cu 3d": {"electrons_per_atom": 9.8, "centre_eV": -2.93, "lower_mark_eV": -4.2, "upper_mark_eV": -1.8}}, "states_at_the_fermi_level_per_eV_per_atom": 0.31, "mean_states_per_eV_per_atom_in_ranges_from_the_fermi_level": {"−1.5 to 0 eV": 0.45, "−0.3 to 0 eV": 0.33, "0 to 0.3 eV": 0.32, "0 to 1.5 eV": 0.36}, "shares_at_the_fermi_level_percent": {"Cu 3d": 23, "Sr 4d": 12, "Pd 4d": 7, "the rest": 58}, "states_at_the_fermi_level_per_eV_per_atom_of_its_element": {"Sr 4d": 0.35, "Pd 4d": 0.21, "Cu 3d": 0.091}}, "ground_state": {"method": "r²SCAN", "program": "our DFT code", "energy_above_hull_meV_per_atom": 44, "magnetic_order": "none"}, "notes_on_the_results": {"notes": ["Within 1.5 eV of the Fermi level the density of states, per eV and atom and averaged over about 0.1 eV, is highest (1.38) at the lower end of that range. Within 1.5 eV of the Fermi level it is lowest (0.26) at +0.35 eV.", "The rest of the states lies in shells that aren't named, such as most elements' outer s, or in no orbital, as between the atoms. At the Fermi level it is so large that the named shells are a poor description. Most metals' empty p shells aren't projected on, so their neighbours' counts and shares take in part of that weight."]}, "run_times": {"this_property": ["Our DFT code, r²SCAN single point with density of states, 2 runs (19 atoms, 6×6×6 k-mesh, 10×10×10 k-mesh for the density of states): 76 to 83 s each on 16 vCPUs (Intel Xeon).", "Of these, the runs added for the analysis of the shells (methods run: r²SCAN) used 22 vCPU-minutes.", "Of these, the runs added for the analysis of the Fermi level (methods run: r²SCAN) used 20 vCPU-minutes.", "A calculation may also rest on runs that weren't added for it."]}}